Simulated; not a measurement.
{"formula": "Li4FeSbTe2O12", "space_group": "P1", "property": "magnetic ordering temperature, exchange couplings and magnons", "method": {"name": "r²SCAN+U (U = 2.5 eV on Fe) fit to collinear orders' energies, with a classical Monte Carlo", "program": "The DFT code and UppASD 6.0.2", "known_error": "On oxides and fluorides with a U it was mostly too low, and came within a quarter of the measured ordering temperature for 7 of 9 in our first test but only 1 of 11 in a second, where it gave 0.1 to 2 times the measured one, and it was far too high for a ferromagnetic iodide."}, "notes": ["The couplings are from the energies of collinear orders, with the relaxed crystal held. 14 runs were made, in cells of up to 40 atoms. The k-meshes have 24 to 30 points.", "The magnons are from linear spin-wave theory without anisotropy.", "The Curie–Weiss temperature is much rougher than an ordering temperature, and can have the wrong sign where couplings compete.", "A coupling's neighbours are the number of such pairs that an atom of its first site has, on average.", "With the same couplings, quantum spins S would have mean-field and Curie–Weiss temperatures (S + 1)/S times as large as these classical ones.", "With a U the couplings and magnons may still be too strong. Classical spins order too low, which can hide that in the temperature.", "The values leave out spin–orbit coupling.", "The remaining notes are on the crystal's structure and ground state.", "In our tests on oxides, the gap in r²SCAN with a U missed measured ones by 0.5 eV on average, and was about as often too wide as too narrow.", "r²SCAN+U can choose the wrong magnetic order, or give one to a crystal that really has none."], "values": {"neel_temperature_K": 29, "mean_field_temperature_K": 52, "curie_weiss_temperature_K": -46, "model_keeps_the_order": true, "magnon_bandwidth_meV": 5.7, "fastest_magnon_speed_km_per_s": 3.4, "slowest_magnon_speed_km_per_s": 0.83, "mean_spins_with_what_they_induce_μB": {"Fe": 5.0}, "chief_couplings": [{"pair": "Fe–Fe", "distance_Å": 5.09, "neighbours": 2, "spins": "opposed", "J_meV": -2.21}, {"pair": "Fe–Fe", "distance_Å": 5.36, "neighbours": 2, "spins": "opposed", "J_meV": -4.13}, {"pair": "Fe–Fe", "distance_Å": 7.38, "neighbours": 2, "spins": "parallel", "J_meV": 0.28}, {"pair": "Fe–Fe", "distance_Å": 7.4, "neighbours": 2, "spins": "parallel", "J_meV": 0.14}]}, "structure": {"cell": {"a": 5.086, "b": 5.362, "c": 7.401, "alpha": 85.91, "beta": 89.95, "gamma": 89.9}, "sites": [["Li", "1a", 0, 0, 0], ["Li", "1a", 0.0059, 0.0192, 0.5403], ["Li", "1a", 0.5015, 0.463, 0.9932], ["Li", "1a", 0.5078, 0.4831, 0.5358], ["Fe", "1a", 0.0044, 0.4387, 0.736], ["Sb", "1a", 0.5036, 0.92, 0.236], ["Te", "1a", 0.0046, 0.4215, 0.2342], ["Te", "1a", 0.5028, 0.9237, 0.7331], ["O", "1a", 0.1291, 0.3975, 0.9949], ["O", "1a", 0.1772, 0.0971, 0.2961], ["O", "1a", 0.2055, 0.7378, 0.6609], ["O", "1a", 0.3132, 0.2195, 0.6669], ["O", "1a", 0.3261, 0.5911, 0.2958], ["O", "1a", 0.3705, 0.9033, 0.984], ["O", "1a", 0.6414, 0.9052, 0.4822], ["O", "1a", 0.6721, 0.6068, 0.7826], ["O", "1a", 0.7001, 0.2263, 0.1541], ["O", "1a", 0.8132, 0.0964, 0.7837], ["O", "1a", 0.8166, 0.7251, 0.1554], ["O", "1a", 0.8761, 0.4038, 0.4708]], "relaxed_in": "r²SCAN+U (U = 2.5 eV on Fe)", "starting_structure": "a calculated one from the Materials Project"}, "ground_state": {"method": "r²SCAN+U", "program": "dft", "energy_above_hull_meV_per_atom": 23, "magnetic_order": "antiferromagnetic"}, "notes_on_the_results": {"notes": ["They are fitted to E = −Σ J e·e over pairs of unit vectors, so a positive J favours parallel spins. There are 6 couplings, out to 9.0 Å, which take in those of longer bonds. Of the couplings, 2 are too small to tell from none, and taken as none. The fit has no separate term for 2 bonds within that reach, the shortest at 7.40 Å, so their couplings are either missing or taken in by others. The fit misses the energies by 0.02 meV per spin, where those energies span 13 meV per spin.", "All of one atom's couplings add up to: Fe +13.5 meV. In such a sum each counts as positive where it favours this order. In the model, parallel spins lie 13 meV per spin above this order, with the structure held.", "In the model this order is stable against every small turn, so no spiral, canting or other order lies lower."]}, "run_times": {"this_property": ["r²SCAN+U single point, 14 runs (40 atoms, spin-polarised): from 14 s (3×3×3 k-mesh) to 60 s (30 k-points) on 16 vCPUs, summing to 7.3 min.", "UppASD, classical Heisenberg Monte Carlo temperature scan with the model's ground state and spin waves (2 spins and 8 couplings per cell, supercells of some thousands of spins): 18 s on 16 vCPUs (AMD EPYC).", "Together these used 2.0 vCPU-hours."]}}